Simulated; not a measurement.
{"formula": "CaLaBiTe", "space_group": "R3m", "property": "Seebeck coefficient against doping and temperature", "of": {"carriers": "electrons"}, "method": {"name": "Boltzmann equation at a constant relaxation time, on r²SCAN's bands with spin–orbit coupling and without rVV10", "program": "The DFT code and BoltzTraP2 26.3.1", "known_error": "In our tests on six undoped semimetals at 300 K, it had the wrong sign in four, and missed the measured coefficients by 9 to 177 μV/K. In later tests with the DFT code on ScAs and WSi₂, whose bands overlap by over 1 eV, it had the right signs, and missed their small coefficients by up to 7 μV/K. In our tests on 18 doped crystals with gaps under 1 eV in r²SCAN, it missed 76 measured coefficients by 24 μV/K in the median, and nine in ten by under 100."}, "notes": ["BoltzTraP2 interpolated the bands from 238 k-points that symmetry leaves distinct, and misses further points near the edges by about 1 meV.", "Each mass is that of one parabolic band with as many electrons and the same conductivity or Seebeck coefficient. Those are of the electrons alone, and count the undoped crystal's own among them.", "The values without an axis are for grains of all orientations side by side.", "While one sign of carrier conducts, the coefficient depends on how the relaxation time changes with energy, and not on its length. The second set of values has scattering in proportion to the density of states, which in doped crystals missed measurements by more, nearly always falling short, and sometimes had the wrong sign.", "The highest power factor is sought among the dopings of 10¹⁷ to 10²¹ per cm³ that give the coefficient the carriers' own sign, and leave the Fermi level within 0.5 eV of the gap.", "Doping only moves the Fermi level in the static crystal's bands, which is crude at 10²¹ per cm³. Phonon drag and polarons are left out, and whether the crystal can be so doped or so heated isn't calculated.", "The remaining notes are on the crystal's structure and ground state.", "The ground state's two gaps alone don't show whether spin–orbit coupling has inverted the bands.", "Without spin–orbit coupling, the gap in r²SCAN+rVV10 of a compound of Pb, Bi or Po can be far wider than the real one, as it is in PbTe and Bi₂Te₃.", "With spin–orbit coupling a gap in r²SCAN+rVV10 is usually too narrow, unless the bands are inverted, so it needn't be nearer the real one than the gap without."], "caution": "Some of these results are doubtful; see the notes after them.", "structure": {"cell": {"a": 4.63, "c": 22.344}, "sites": [["Ca", "3a", 0, 0, 0], ["La", "3a", 0, 0, 0.4948], ["Bi", "3a", 0, 0, 0.7472], ["Te", "3a", 0, 0, 0.2498]], "relaxed_in": "r²SCAN+rVV10", "starting_structure": "a calculated one from the Alexandria database"}, "values": {"net_doping_per_cm3": [1e+18, 1e+19, 1e+20, 1e+21], "seebeck_coefficient_microvolt_per_K": {"300 K": [-239, -268, -108, -28], "600 K": [-117, -189, -176, -56], "900 K": [-102, -127, -196, -82]}, "seebeck_coefficient_with_scattering_by_density_of_states_microvolt_per_K": {"300 K": [-55, -209, -71, -11], "600 K": [-12, -75, -122, -24], "900 K": [-34, -51, -124, -39]}, "seebeck_coefficient_by_axis_microvolt_per_K": {"a": {"300 K": [-222, -267, -108, -28], "600 K": [-106, -181, -176, -57], "900 K": [-94, -120, -194, -83]}, "c": {"300 K": [-271, -269, -108, -28], "600 K": [-138, -204, -176, -56], "900 K": [-118, -142, -198, -82]}}, "conductivity_over_relaxation_time_1e18_per_ohm_m_s": {"300 K": [0.2, 0.93, 8.6, 65], "600 K": [1.5, 1.8, 8.2, 64], "900 K": [3.9, 4.1, 8.6, 62]}, "conductivity_over_relaxation_time_by_axis_1e18_per_ohm_m_s": {"a": {"300 K": [0.2, 0.91, 8.3, 64], "600 K": [1.5, 1.7, 8.0, 63], "900 K": [3.9, 4.1, 8.4, 61]}, "c": {"300 K": [0.2, 0.98, 9.1, 68], "600 K": [1.5, 1.8, 8.6, 67], "900 K": [4.0, 4.2, 9.0, 65]}}, "undoped_seebeck_coefficient_microvolt_per_K": {"300 K": -123, "600 K": -106, "900 K": -99}, "undoped_seebeck_coefficient_with_scattering_by_density_of_states_microvolt_per_K": {"300 K": 56, "600 K": -5, "900 K": -32}, "undoped_seebeck_coefficient_by_axis_microvolt_per_K": {"a": {"300 K": -101, "600 K": -95, "900 K": -91}, "c": {"300 K": -170, "600 K": -128, "900 K": -115}}, "undoped_conductivity_over_relaxation_time_1e18_per_ohm_m_s": {"300 K": 0.17, "600 K": 1.5, "900 K": 3.9}, "undoped_conductivity_over_relaxation_time_by_axis_1e18_per_ohm_m_s": {"a": {"300 K": 0.17, "600 K": 1.5, "900 K": 3.9}, "c": {"300 K": 0.16, "600 K": 1.4, "900 K": 4.0}}, "undoped_carriers_of_each_sign_per_cm3": {"300 K": 1.1e+18, "600 K": 1.1e+19, "900 K": 3.2e+19}, "fermi_level_above_the_conduction_band_bottom_eV": {"300 K": [-0.06, -0.01, 0.08, 0.36], "600 K": [-0.08, -0.06, 0.06, 0.35], "900 K": [-0.09, -0.08, 0.02, 0.34]}, "conductivity_mass_in_electron_masses": {"300 K": [0.31, 0.31, 0.33, 0.43], "600 K": [0.33, 0.34, 0.35, 0.44], "900 K": [0.36, 0.36, 0.37, 0.45]}, "seebeck_mass_in_electron_masses": {"300 K": [0.83, 0.83, 0.85, 0.94], "600 K": [0.86, 0.86, 0.87, 0.95], "900 K": [0.88, 0.88, 0.89, 0.96]}, "highest_power_factor_over_relaxation_time_1e10_W_per_m_K2_s": {"300 K": 10, "600 K": 27, "900 K": 48}, "doping_at_that_power_factor_per_cm3": {"300 K": 6e+19, "600 K": 2e+20, "900 K": 4e+20}, "seebeck_coefficient_at_that_power_factor_microvolt_per_K": {"300 K": -136, "600 K": -132, "900 K": -130}, "gap_of_these_bands_eV": 0.12}, "ground_state": {"method": "r²SCAN+rVV10", "program": "dft", "energy_above_hull_meV_per_atom": 68, "magnetic_order": "none"}, "notes_on_the_results": {"notes": ["The undoped crystal's own electrons and holes change the coefficient by 10 μV/K or more up to 10¹⁸ per cm³ at 300 K, up to 10¹⁹ at 600 K and up to 10²⁰ at 900 K, and the second set's often at heavier doping and lower temperature too. Those values hang on the gap, and on giving electrons and holes the same relaxation time. r²SCAN usually makes a gap too narrow. HSE06 gives these bands a gap of 0.14 eV.", "The bands have a gap of 0.12 eV, against a gap of 0.55 eV without spin–orbit coupling. A narrow gap or an overlap can change much with the method, and these results with it. r²SCAN puts empty f bands too low and filled ones too high, so these results would be unreliable if the narrow f bands of La lay near a band edge, which this calculation doesn't tell.", "Within 0.3 eV of their bottom, the conduction bands have minima at the zone-boundary point k = (0, 0.5, 1) (3 valleys). Here k is in the reciprocal axes of the conventional cell. Valleys with a barrier of under 15 meV between them count as one.", "The undoped values hang on the gap, and the coefficient above all on the assumption that electrons and holes have the same relaxation time. At 300 K the two sets disagree even in its sign, so the bands alone don't settle it."]}, "run_times": {"this_property": ["r²SCAN single point, 2 runs (4 atoms): 7 s (64 k-points) and 9 s (256 k-points) on 4 vCPUs (AMD EPYC).", "r²SCAN single point with band energies, 2 runs (4 atoms, 196 k-points): 8 s (bands at 8 k-points) and 21 s (bands at 98 k-points) on 4 vCPUs (AMD EPYC).", "r²SCAN+SOC single point with band energies, 2 runs (4 atoms, 196 k-points): 25 s (bands at 38 k-points) and 30 s (bands at 35 k-points) on 4 vCPUs (Intel Xeon).", "r²SCAN+SOC single point with band energies, 2 runs (4 atoms, 196 k-points): 21 s (bands at 103 k-points) and 21 s (bands at 102 k-points) on 16 vCPUs (Intel Xeon).", "BoltzTraP2, band interpolation and Boltzmann transport (4 atoms, 8 bands, 238 irreducible k-points): 11 s on 4 vCPUs (AMD EPYC).", "BoltzTraP2, band interpolation and search for valleys (4 atoms, 8 bands, 238 irreducible k-points): 10 s on 4 vCPUs (AMD EPYC).", "Together these used 19 vCPU-minutes."]}}